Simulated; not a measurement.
{"property": "binding energies and charge levels of a defect pair", "host": "litharge-type SnO", "formula": "SnO", "space_group": "P4/nmm", "defect": "In on a site of Sn next to Na on a site of Sn", "symbol": "In_Sn–Na_Sn", "method": "The defects' values and the gaps are calculated by DFT, and not measured. The main ones are the hybrid HSE06's, with r²SCAN's beside them where those were obtained. The program is the DFT code, a plane-wave PAW code, at 420 eV, with one mean-value k-point in each supercell. In every functional the cell is held at r²SCAN's lattice, and the host's sites and the distances between them are r²SCAN's. At each charge r²SCAN relaxed many starts in the small cell (sites, bonds made or broken, spins and random moves), and the best of those in the main cell. HSE06 then relaxed the best few at the charges that might be stable, with further starts where a carrier might settle on one atom. Charged cells have Kumagai and Oba's correction (Phys. Rev. B 89, 195205), by our own code, with the static permittivity. Band edges are the perfect crystal's in the same functional, a hybrid's from a coarse mesh plus r²SCAN's change to a fine one, and they aren't shifted to the measured gap. As a check of the size, r²SCAN's lowest structures were relaxed again in the large cell. There is no spin–orbit coupling, dispersion term or vibrational energy. Each run's spin is collinear and fixed. Open shells with no net spin were tried only on dangling bonds in a covalent crystal, or where some moments had turned over by themselves. Holes on separate anions were mostly tried only with parallel spins, so their net spin is undecided.", "known_error": "Against 60 measured levels of pairs, most of them in Si and none a deep one in an oxide, this method's HSE06 missed by 0.09 eV on average and by at most 0.42, so close levels or spins may be in the wrong order, and 14 of the 60 came out metastable or at or beyond a band's edge. Against 18 measured binding energies HSE06 missed by 0.21 eV on average and by at most 0.74, nearly always binding too strongly. Other functionals' values weren't checked against measurements. Levels in wide-gap oxides and nitrides are probably less sure, since they move with the share of exact exchange. The large cell moved about 95% of r²SCAN's levels and bindings by 0.09 eV or less, though it tends to move a layered host's further. Searching 61 defects again, with three times the random moves, found a lower state in HSE06 for 5 of them, by 0.2 to 0.5 eV, and at 7 of 183 stable charges.", "definitions": "The two parts are nearest neighbours of their kinds of site, and an interstitial lies beside its partner or on an atom beside it. A binding energy is the separate parts' energy less the pair's, so it's positive where they attract. At a fixed charge the parts share it in the cheapest way that their counted states allow, which may leave a hole (h⁺) or an electron (e⁻) to the crystal. At a given Fermi level each has its own stable charge, and electrons come and go at that level. A neutral defect is the lowest of its neutral state and its charged ones with their carriers given to the crystal, at the band's edge or self-trapped. Each charge has the lowest sites, shape and spin that were found for it, so a level may join states on unlike sites. Levels are thermodynamic. Stable charges, structures and unlabelled values are HSE06's. A level at or just beyond an edge is of a localised state, and may lie inside the real gap, above all where HSE06's is too narrow. Another functional's values are for the same charges, from its own valence band, and may lie outside its own gap. They're left out where no such state was obtained in it, or its lowest isn't counted. A state isn't counted if a carrier has over 30% of its weight spread on the far half of the atoms, so shallow, hydrogen-like levels are missing, and such a donor or acceptor shows as charged across the gap. Nor is one in which the host breaks down at an extreme charge, by joining its anions with more holes than the parts bring or by further atoms leaving their sites, though most that have a milder charge's shape do count, as do most pairs with v_O at +2. Such states weren't searched in full. A state's energy is its cell's less the perfect cell's, with its electrons exchanged at the valence band's top and no reservoir for its atoms. Its nearest atoms are in Å from its middle. An atom's moment is the spin in its share of the cell, which can be a neighbour's dangling bond's. A small v is a vacancy.", "notes_with_values_in_HSE06_unless_they_name_another_method": ["Some of these results are doubtful; see the notes after them."], "band_gap_eV": {"HSE06": 0.61, "r2SCAN": 0.37}, "binding_energies": {"at_fixed_charge": [{"reaction": "In_Sn(-1) + Na_Sn(-1) + 2 h⁺ → In_Sn–Na_Sn(0)", "binding_eV": {"HSE06": 0.12}}, {"reaction": "In_Sn(-1) + Na_Sn(-1) → In_Sn–Na_Sn(-2)", "binding_eV": {"HSE06": -0.08, "r2SCAN": -0.08, "r2SCAN_in_the_large_cell": -0.05}}], "by_fermi_level_in_HSE06": [{"fermi_level": "the valence band's top", "reaction": "In_Sn(-1) + Na_Sn(-1) → In_Sn–Na_Sn(0) + 2 e⁻", "binding_eV": {"HSE06": 0.12}}, {"fermi_level": "mid-gap", "reaction": "In_Sn(-1) + Na_Sn(-1) → In_Sn–Na_Sn(-2)", "binding_eV": {"HSE06": -0.08}}, {"fermi_level": "the conduction band's bottom", "reaction": "In_Sn(-1) + Na_Sn(-1) → In_Sn–Na_Sn(-2)", "binding_eV": {"HSE06": -0.08}}], "between_neutral_defects_in_HSE06": {"binding_eV": {"HSE06": 0.12}, "with_their_carriers_in_the_crystal": ["In_Sn(-1)", "Na_Sn(-1)"]}}, "stable_charges_in_HSE06": [0, -2], "charge_transition_levels": [{"transition": "(0/-2)", "above_valence_band_eV": {"HSE06": 0.1}, "below_conduction_band_in_HSE06_eV": 0.51}], "levels_of_metastable_charges_between": [{"transition": "(0/-1)", "above_valence_band_eV": {"HSE06": 0.16}, "below_conduction_band_in_HSE06_eV": 0.45}, {"transition": "(-1/-2)", "above_valence_band_eV": {"HSE06": 0.04}, "below_conduction_band_in_HSE06_eV": 0.58}], "parts_alone": {"In_Sn": {"stable_charges_in_HSE06": [-1], "charge_transition_levels": []}, "Na_Sn": {"stable_charges_in_HSE06": [-1], "charge_transition_levels": []}}, "states": [{"method": "HSE06", "charge": 0, "stable_for_fermi_levels_eV": [0.0, 0.1], "net_spin_μB": 0, "structure": "One Na lies on a 4-fold site of Sn, with 4 O at 2.30 to 2.33 Å. One In lies on a 4-fold site of Sn, with 4 O at 2.21 to 2.33 Å. Those two atoms are 3.39 Å apart.", "energy_eV": {"HSE06": 4967.863}, "of_which_Kumagai_Oba_correction_eV": 0, "nearest_atoms": ["Na -0.94 -0.92 1.07", "In 0.94 0.92 -1.07", "O -0.98 1.11 0.00", "O 1.12 -1.01 0.02", "O 1.02 2.89 0.13", "O -0.98 -2.98 0.02", "O -3.02 -0.92 0.05", "O 2.92 0.98 0.14"]}, {"method": "HSE06", "charge": -1, "stable_for_fermi_levels_eV": null, "net_spin_μB": 1, "structure": "One In lies on a 4-fold site of Sn, with 4 O at 2.23 to 2.37 Å. One Na lies on a 4-fold site of Sn, with 4 O at 2.29 to 2.33 Å. Those two atoms are 3.40 Å apart. Its largest moments, in μB, are 0.20 on In.", "energy_eV": {"HSE06": 4968.028}, "of_which_Kumagai_Oba_correction_eV": 0.23}, {"method": "HSE06", "charge": -2, "stable_for_fermi_levels_eV": [0.1, 0.61], "net_spin_μB": 0, "structure": "One In lies on a 4-fold site of Sn, with 4 O at 2.38 to 2.41 Å. One Na lies on a 4-fold site of Sn, with 4 O at 2.32 to 2.34 Å. Those two atoms are 3.66 Å apart.", "energy_eV": {"HSE06": 4968.064}, "of_which_Kumagai_Oba_correction_eV": 0.593, "nearest_atoms": ["In 0.92 0.92 1.29", "Na -0.92 -0.92 -1.29", "O -0.94 1.10 -2.43", "O 1.11 -0.95 -2.42", "O -0.95 -2.96 -2.40", "O -2.98 -0.92 -2.39", "O 0.94 2.90 2.60", "O 2.91 0.94 2.59", "O 0.94 -1.01 2.71", "O -1.04 0.95 2.70"], "next_state_found": {"method": "HSE06", "higher_by_eV": {"HSE06": 0.26}, "net_spin_μB": 0, "structure": "One Na lies on a 4-fold site of Sn, with 4 O at 2.28 to 2.32 Å. One In lies on a 4-fold site of Sn, with 4 O at 2.24 to 2.42 Å. Those two atoms are 3.76 Å apart."}}], "search": {"charges_tried": [-4, -3, -2, -1, 0, 1], "r2SCAN_relaxations_in_the_small_cell": 306, "r2SCAN_relaxations_in_the_main_cell": 21, "HSE06_relaxations": 6}, "host_crystal": {"lattice": "relaxed in r²SCAN", "primitive_cell_Å": ["3.8076 0.0000 0.0000", "0.0000 3.8076 0.0000", "0.0000 0.0000 4.9395"], "atoms_Å": ["Sn 0.9519 0.9519 1.1471", "Sn 2.8557 2.8557 3.7924", "O 2.8557 0.9519 0.0000", "O 0.9519 2.8557 0.0000"], "static_permittivity_in_r2SCAN_xx_yy_zz": [20.8, 20.8, 11.6], "supercells": {"small": {"atoms": 72, "nearest_image_Å": 11.3}, "main": {"atoms": 120, "nearest_image_Å": 13, "matrix": [[-1, -2, 2], [2, 1, 2], [-2, 3, 0]], "k_point": [0.23, -0.23, -0.25]}, "large": {"atoms": 240, "nearest_image_Å": 17}}}, "notes_on_the_results": {"notes_with_values_in_HSE06_unless_they_name_another_method": ["In_Sn(+1) has a state whose carrier is too diffuse for this cell (34% of it is on the far half of the atoms), which isn't counted. As the cell gives it, it would be stable by up to 0.19 eV, so a level near that band may be missing.", "In_Sn(0) has a state whose carrier is too diffuse for this cell (34% of it is on the far half of the atoms), which isn't counted. As the cell gives it, it would be stable by up to 0.16 eV, so a level near that band may be missing."]}, "run_times": ["search of many r²SCAN relaxations, four at a time, in the small cell, 9 runs (72 atoms): 993 to 2,240 s each on 16 vCPUs (AMD EPYC, Intel Xeon).", "r²SCAN relaxation, in the main cell, 24 runs: 51 to 448 s each on 8 vCPUs (AMD EPYC, Intel Xeon).", "HSE06 band edges, in the primitive cell (4 atoms): 7 s on 32 vCPUs (AMD EPYC).", "r²SCAN band edges, in the primitive cell, 2 runs (4 atoms): 6 to 8 s each on 32 vCPUs (AMD EPYC).", "HSE06 relaxation, in the main cell, 7 runs: 6 to 14 s each on one H100.", "r²SCAN relaxation, in the large cell, 3 runs: 5 to 7 s each on one H100."]}